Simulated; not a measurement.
{"formula": "Ba3Au2", "space_group": "R-3", "property": "electric field gradients and quadrupole couplings", "method": {"name": "r²SCAN", "program": "dft", "known_error": "These runs use the DFT code's usual PAW data, as the ground state did."}, "notes": ["The gradients are for atoms at rest. Vzz is the tensor's principal value of largest size. A coupling is the size of eQVzz/h, for the isotope's tabulated quadrupole moment Q (Stone, IAEA, INDC(NDS)-0833, 2021). A site's number counts its element's sites in the structure's order.", "Spin–orbit coupling is left out, which can move the gradients at and beside Au. In our tests it moved some heavy elements' by next to nothing, and Bi's in Bi₂Se₃ by over half.", "The gradients are those of the magnetic state, whose order, uneven filling of the orbitals or slight distortion can give a site a gradient or an asymmetry that the structure's symmetry forbids. Where it makes a site's atoms differ, the largest is given. An NQR line leaves out the hyperfine field of that order, which would split it."], "caution": "Some of these results are doubtful; see the notes after them.", "values": {"sites": {"Ba1": {"Vzz_1e21_V_per_m2": 3.46, "asymmetry": 0.0, "isotope": "137Ba", "quadrupole_coupling_size_MHz": 19.7, "highest_NQR_line_MHz": 9.87}, "Ba2": {"Vzz_1e21_V_per_m2": 3.11, "asymmetry": 0.0, "isotope": "137Ba", "quadrupole_coupling_size_MHz": 17.8, "highest_NQR_line_MHz": 8.88}, "Ba3": {"Vzz_1e21_V_per_m2": -3.66, "asymmetry": 0.52, "isotope": "137Ba", "quadrupole_coupling_size_MHz": 20.9, "highest_NQR_line_MHz": 10.9}, "Au": {"Vzz_1e21_V_per_m2": -8.25, "asymmetry": 0.38, "Vzz_axis": "at 81° to its shortest bond (to Ba)", "isotope": "197Au", "quadrupole_coupling_size_MHz": 109, "highest_NQR_line_MHz": 55.9}}}, "structure": {"cell": {"a": 10.064, "c": 19.551}, "sites": [["Ba", "3a", 0, 0, 0], ["Ba", "6c", 0, 0, 0.1972], ["Ba", "18f", 0.0059, 0.2634, 0.5918], ["Au", "18f", 0.0217, 0.6168, 0.5715]], "relaxed_in": "r²SCAN", "starting_structure": "a calculated one from the Materials Project"}, "ground_state": {"method": "r²SCAN", "program": "dft", "energy_above_hull_meV_per_atom": 0, "magnetic_order": "ferromagnetic", "kind_of_order_is_decided_in_this_method": false}, "notes_on_the_results": {"notes": ["The gradient at Au is less sure than the known error says. Those of linear gold(I) were 11 to 38% too small, and those of square-planar gold(III) up to 1.9 mm/s off, most of all where the measured one is near zero.", "At Ba1, Ba2 and Ba3, a coarser mesh of k-points may change the gradient by up to a quarter, or by 0.04 × 10²¹ V/m² where it is small.", "The remaining notes are on the crystal's structure and ground state.", "The magnetic order is undecided, since the lowest states are too close to rank with confidence. DFT often gives a metal weak moments that the real one lacks, so this one's may not be real.", "We don't give the band gap with spin–orbit coupling, which is in doubt."]}, "run_times": {"this_property": ["r²SCAN single point with electric field gradients (15 atoms, 400 k-points, spin-polarised): 4.2 min on 16 vCPUs (Intel Xeon).", "r²SCAN single point with electric field gradients on a coarser k-mesh as a check (15 atoms, 162 k-points, spin-polarised): 2.2 min on 16 vCPUs (Intel Xeon).", "Together these used 1.7 vCPU-hours."]}}